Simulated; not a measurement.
{"series": "The hops that limit the travel of guests between the sites in fcc Ir", "what_changes": "the guest", "about": "These values are gathered from the members' own records, and the series may have further members that aren't given here. A pair of members is compared in the methods that have both. The methods disagree on it if two put it in opposite orders, each by more than any stated margin, and it's otherwise too close to tell if one is within that margin. Signs are counted likewise. A percentage is null where the mean size is within the margin. Agreement between methods doesn't show that they're right.", "quantities": [{"quantity": "the migration volume, in Å³", "methods_and_checks": ["Plane-wave PAW DFT, from supercells' stresses, with each method on its own lattice. This kind missed its check against measurements. The main methods missed five measured migration volumes, all small and four of them in metals, by 93% of their mean size on average, and one in its sign. PBEsol came within 15% on average of ten activation volumes of diffusion in Cu, Ag, Au and Al, but those are mostly the vacancy's formation. Five interstitials' anisotropies at rest in bcc metals came within 4% on average, though four were measured only as one range. No compound or saddle's anisotropy was checked. The k-mesh suits the barrier and the migration volume, in which its error mostly cancels, but is coarse for each state's own relaxation volume and dipole. "], "members": [{"member": "an interstitial B", "PBEsol": 3.0, "r²SCAN": 3.1, "RPBE": 3.3}, {"member": "an interstitial C", "PBEsol": 2.7, "r²SCAN": 2.7, "RPBE": 2.9}, {"member": "an interstitial F", "PBEsol": -0.1, "r²SCAN": 0.2, "RPBE": 0.2}, {"member": "an interstitial H", "PBEsol": 1.1, "r²SCAN": 1.2, "RPBE": 1.2}, {"member": "an interstitial He", "PBEsol": 0.7, "r²SCAN": 0.7, "RPBE": 0.7}, {"member": "an interstitial N", "PBEsol": 0.5, "r²SCAN": 0.5, "RPBE": 0.7}], "agreement": {"margin": 0.7, "all methods": {"on_each_member's_sign": {"agree": 3, "disagree": 0, "too_close_to_tell": 3}, "on_each_pair's_order": {"agree": 9, "disagree": 0, "too_close_to_tell": 6}}, "r²SCAN against PBEsol": {"on_each_member's_sign": {"agree": 3, "disagree": 0, "too_close_to_tell": 3}, "on_each_pair's_order": {"agree": 9, "disagree": 0, "too_close_to_tell": 6}, "mean_difference": 0.0833, "mean_absolute_difference_as_percent_of_the_mean_size": 6.2, "mean_absolute_difference_in_changes_between_members_as_percent_of_their_mean_size": 8.4}, "RPBE against PBEsol": {"on_each_member's_sign": {"agree": 3, "disagree": 0, "too_close_to_tell": 3}, "on_each_pair's_order": {"agree": 9, "disagree": 0, "too_close_to_tell": 6}, "mean_difference": 0.183, "mean_absolute_difference_as_percent_of_the_mean_size": 13.6, "mean_absolute_difference_in_changes_between_members_as_percent_of_their_mean_size": 9.3}}}]}